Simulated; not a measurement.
{"formula": "CaRhIrSn2", "space_group": "P4/nmm", "property": "electric field gradients and quadrupole couplings", "method": {"name": "r²SCAN", "program": "dft", "known_error": "These runs use's own PAW data, which differ from the ground state's."}, "notes": ["The gradients are for atoms at rest. Vzz is the tensor's principal value of largest size. A coupling is the size of eQVzz/h, for the isotope's tabulated quadrupole moment Q (Stone, IAEA, INDC(NDS)-0833, 2021). A site's number counts its element's sites in the structure's order.", "Spin–orbit coupling is left out, which can move the gradients at and beside Ir and Sn. In our tests it moved some heavy elements' by next to nothing, and Bi's in Bi₂Se₃ by over half."], "caution": "Some of these results are doubtful; see the notes after them.", "values": {"sites": {"Ca": {"Vzz_1e21_V_per_m2": 1.06, "asymmetry": 0.0, "isotope": "43Ca", "quadrupole_coupling_size_MHz": 1.04, "highest_NQR_line_MHz": 0.223}, "Rh": {"Vzz_1e21_V_per_m2": 3.1, "asymmetry": 0.0}, "Ir": {"Vzz_1e21_V_per_m2": -7.75, "asymmetry": 0.0, "Vzz_axis": "along c (towards a neighbouring Sn)", "isotope": "191Ir", "quadrupole_coupling_size_MHz": 153, "highest_NQR_line_MHz": 76.4}, "Sn1": {"Vzz_1e21_V_per_m2": -6.56, "asymmetry": 0.0}, "Sn2": {"Vzz_1e21_V_per_m2": -10.1, "asymmetry": 0.0}}}, "structure": {"origin_choice": 2, "cell": {"a": 4.464, "c": 10.766}, "sites": [["Ca", "2c", 0.25, 0.25, 0.2441], ["Rh", "2a", 0.75, 0.25, 0], ["Ir", "2c", 0.25, 0.25, 0.6338], ["Sn", "2b", 0.75, 0.25, 0.5], ["Sn", "2c", 0.25, 0.25, 0.8744]], "relaxed_in": "r²SCAN", "starting_structure": "a calculated one from the Open Quantum Materials Database"}, "ground_state": {"method": "r²SCAN", "program": "dft", "energy_above_hull_meV_per_atom": 11, "magnetic_order": "none"}, "notes_on_the_results": {"notes": ["By Löwdin's projections in the DFT code, Ir's d orbitals hold 8.31 electrons, and dxy + dx²−y² − (dxz + dyz)/2 − dz² is +0.03, with z along the axis of Vzz. These counts move charge from anions to cations, so they compare only between sites with like neighbours, and to about 0.03 electron. A positive imbalance makes Vzz more positive, but uneven p orbitals, which aren't counted, often outweigh it.", "The gradient at Ir is less sure than the known error says.", "At Ca, Rh, Sn1 and Sn2, a coarser mesh of k-points may change the gradient by up to a quarter, or by 0.04 × 10²¹ V/m² where it is small."]}, "run_times": {"this_property": ["r²SCAN single point with electric field gradients (10 atoms, 1,960 k-points): 73 s on 4 vCPUs (Intel Xeon).", "r²SCAN single point with electric field gradients on a coarser k-mesh as a check (10 atoms, 800 k-points): 41 s on 4 vCPUs (Intel Xeon).", "r²SCAN single point (10 atoms, 384 k-points): 29 s on 4 vCPUs (AMD EPYC).", "Together these used 9.5 vCPU-minutes."]}}